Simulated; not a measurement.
{"formula": "Sc4IrPd2Ag", "space_group": "R-3m", "property": "Bader charges", "method": {"name": "r²SCAN, with Bader's analysis of the density", "program": "our DFT code", "known_error": "In our tests on over 100 crystals, our DFT code's and VASP's mean charges of an element differed by 0.01 e in the median, and by about 0.3 e at most, in perchlorates, where our DFT code's match a calculation with all the electrons."}, "notes": ["A Bader charge is not an oxidation state: in a salt it's usually smaller, and in an alloy it also counts how the atoms share the space.", "Our own script averages the atoms' charges, and gives any maximum of the density on a bond between two like atoms of a non-metal or metalloid to those atoms.", "Electrons between the atoms, as in an electride, count as an atom's unless the density has a maximum there.", "The values leave out spin–orbit coupling."], "structure": {"cell": {"a": 4.661, "c": 22.995}, "sites": [["Sc", "6c", 0, 0, 0.1198], ["Sc", "6c", 0, 0, 0.371], ["Ir", "3a", 0, 0, 0], ["Pd", "6c", 0, 0, 0.2501], ["Ag", "3b", 0, 0, 0.5]], "relaxed_in": "r²SCAN", "starting_structure": "a calculated one from the Alexandria database"}, "values": {"mean_charges_e": {"Sc": 1.6, "Ir": -2.17, "Pd": -1.51, "Ag": -1.19}, "mean_basin_volumes_Å3": {"Sc": 10.8, "Ir": 27.7, "Pd": 24.5, "Ag": 24.4}}, "ground_state": {"method": "r²SCAN", "program": "our DFT code", "energy_above_hull_meV_per_atom": 6, "magnetic_order": "none"}, "run_times": {"this_property": ["Our DFT code, r²SCAN single point with Bader charges (8 atoms, 784 k-points): 22 s on 4 vCPUs (AMD EPYC)."]}}